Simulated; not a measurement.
{"formula": "IrSbAs", "space_group": "P2_1/c", "property": "electric field gradients and quadrupole couplings", "method": {"name": "r²SCAN", "program": "dft", "known_error": "These runs use's own PAW data, which differ from the ground state's."}, "notes": ["The gradients are for atoms at rest. Vzz is the tensor's principal value of largest size. A coupling is the size of eQVzz/h, for the isotope's tabulated quadrupole moment Q (Stone, IAEA, INDC(NDS)-0833, 2021).", "Spin–orbit coupling is left out, which can move the gradients at and beside Ir and Sb. In our tests it moved some heavy elements' by next to nothing, and Bi's in Bi₂Se₃ by over half."], "caution": "Some of these results are doubtful; see the notes after them.", "values": {"sites": {"Ir": {"Vzz_1e21_V_per_m2": 13.7, "asymmetry": 0.79, "Vzz_axis": "at 51° to its shortest bond (to As)", "isotope": "191Ir", "quadrupole_coupling_size_MHz": 271, "highest_NQR_line_MHz": 149}, "Sb": {"Vzz_1e21_V_per_m2": 13.3, "asymmetry": 0.85, "isotope": "121Sb", "quadrupole_coupling_size_MHz": 174, "highest_NQR_line_MHz": 47.2}, "As": {"Vzz_1e21_V_per_m2": -11.9, "asymmetry": 0.67, "isotope": "75As", "quadrupole_coupling_size_MHz": 89.2, "highest_NQR_line_MHz": 47.8}}}, "structure": {"cell": {"a": 6.383, "b": 6.344, "c": 6.442, "beta": 113.64}, "sites": [["Ir", "4e", 0.2153, 0.008, 0.204], ["Sb", "4e", 0.3459, 0.6276, 0.1301], ["As", "4e", 0.1524, 0.136, 0.8226]], "relaxed_in": "r²SCAN", "starting_structure": "a calculated one from the Alexandria database"}, "ground_state": {"method": "r²SCAN", "program": "dft", "energy_above_hull_meV_per_atom": 0, "magnetic_order": "none"}, "notes_on_the_results": {"notes": ["By Löwdin's projections in the DFT code, Ir's d orbitals hold 8.06 electrons, and dxy + dx²−y² − (dxz + dyz)/2 − dz² is +0.05, with z along the axis of Vzz. These counts move charge from anions to cations, so they compare only between sites with like neighbours, and to about 0.03 electron. A positive imbalance makes Vzz more positive, but uneven p orbitals, which aren't counted, often outweigh it.", "The gradient at Ir is less sure than the known error says.", "Where the asymmetry is near 1, Vzz's sign and axis say little.", "The remaining notes are on the crystal's structure and ground state.", "Without spin–orbit coupling, a narrow gap in r²SCAN of a compound of Sb, Te, Hg or Tl can be too wide as well as too narrow."]}, "run_times": {"this_property": ["r²SCAN single point with electric field gradients (12 atoms, 180 k-points): 32 s on 4 vCPUs (Intel Xeon).", "r²SCAN single point (12 atoms, 180 k-points): 30 s on 4 vCPUs (AMD EPYC).", "Together these used 4.1 vCPU-minutes."]}}